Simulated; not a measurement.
{"formula": "Nb2Ru3Sn", "space_group": "Cmmm", "property": "relaxed structure and formation energy", "method": {"name": "r²SCAN", "program": "dft", "known_error": "On alloys and other crystals with few anions or none in our tests, it missed measured formation enthalpies by 0.05 eV per atom and volumes by 1.5% on average. Its competing phases and elements may have used any of our builds. Put on one zero, their energies agreed within 0.13 meV per atom in nine of ten, but about one magnetic run in fifty ended in another state."}, "notes": ["A learned potential took the relaxation's first steps, and DFT finished it. No distortion of lower symmetry was looked for, except any that an order of spins or orbitals brings, so the crystal may be unstable against one.", "The values with spin–orbit coupling rest on a further run, with no atom moved. All the others leave it out.", "The hull is built from a list of measured and predicted phases of these elements, in the same method. Most of those were relaxed by a learned potential and then loosely by DFT, which in a few left the potential's cell as it was.", "In our tests the cohesive energies of 22 transition metals missed by 0.4 eV per atom on average, and a compound carries its elements' errors in proportion.", "The states at the Fermi level are averaged over about 0.1 eV.", "A label such as Ru1 counts that element's sites, in the structure's order.", "The formation energy is relative to bcc Nb, hcp Ru and grey Sn.", "Our list of phases has no other structure of this formula, so none was compared.", "r²SCAN puts grey tin, the reference for Sn, about 0.1 eV per atom too far below white tin, the metal (against the real difference in Mehl et al., arXiv:2010.07168). So a metal's formation energy can be about 0.1 eV too high for each Sn atom, as our fit to measured intermetallics also finds, with a wide scatter. That changes its energy above the hull only where elemental Sn is a competing phase."], "structure": {"cell": {"a": 4.359, "b": 13.069, "c": 3.369}, "sites": [["Nb", "4i", 0, 0.3321, 0], ["Ru", "2c", 0.5, 0, 0.5], ["Ru", "4j", 0, 0.1696, 0.5], ["Sn", "2a", 0, 0, 0]], "relaxed_in": "r²SCAN", "before_relaxation": {"source": "a calculated one from the Alexandria database", "space_group": "Cmmm", "cell": {"a": 4.384, "b": 13.189, "c": 3.392}, "sites": [["Nb", "4i", 0, 0.3314, 0], ["Ru", "2c", 0.5, 0, 0.5], ["Ru", "4j", 0, 0.169, 0.5], ["Sn", "2a", 0, 0, 0]]}}, "values": {"formation_energy_eV_per_atom": -0.231, "energy_above_hull_meV_per_atom": 116, "cohesive_energy_eV_per_atom": 6.07, "band_gap_eV": 0.0, "states_at_fermi_level_per_eV_per_atom": 0.87, "unenhanced_sommerfeld_coefficient_mJ_per_K2_per_mol_of_atoms": 2.06, "density_g_per_cm3": 10.52, "volume_Å3_per_atom": 15.99, "magnetic_order": "none", "formation_energy_with_spin_orbit_eV_per_atom": -0.23, "band_gap_with_spin_orbit_eV": 0.0, "states_at_fermi_level_with_spin_orbit_per_eV_per_atom": 0.88, "dimensions_of_bonding": 3, "is_polar": false, "nearest_neighbours_Å": {"Nb–Ru": 2.71, "Ru–Sn": 2.75}, "neighbours": {"Nb": "8 Ru (2 at 2.71, 4 at 2.75 and 2 at 2.77 Å), 4 Nb (2 at 3.06 and 2 at 3.37 Å) and 2 Sn at 3.09 Å", "Ru1": "4 Sn at 2.75 Å, 4 Nb at 2.77 Å and 4 Ru at 3.11 Å", "Ru2": "6 Nb (2 at 2.71 and 4 at 2.75 Å), 2 Sn at 2.78 Å and 4 Ru (2 at 3.03 and 2 at 3.11 Å)", "Sn": "8 Ru (4 at 2.75 and 4 at 2.78 Å) and 4 Nb at 3.09 Å"}, "shortest_distances_of_other_pairs_Å": {"Sn–Sn": 3.37}, "lowest_mixture_of_other_formulas": [{"formula": "Nb2Ru3Sn2", "space_group": "R3m", "share_of_atoms": 0.583, "formation_energy_eV_per_atom": -0.383, "structure_is_from": "OQMD"}, {"formula": "Nb3Ru5", "space_group": "Pbam", "share_of_atoms": 0.333, "formation_energy_eV_per_atom": -0.292, "structure_is_from": "our own calculations"}, {"formula": "NbRu", "space_group": "Immm", "share_of_atoms": 0.083, "formation_energy_eV_per_atom": -0.309, "structure_is_by_analogy": true}], "energy_above_that_mixture_meV_per_atom": 116}, "notes_on_the_results": {"notes": ["No lower state came from starting with parallel or opposed spins."]}, "run_times": {"relaxation_and_ground_state": ["The learned potential PET-MAD, first guess at the structure, which DFT may not use (6 atoms): 14 s on 4 vCPUs (AMD EPYC).", "r²SCAN single point, 16 runs: from 5 s (6 atoms, 320 k-points, light settings) to 18 s (12 atoms, 160 k-points, spin-polarised, light settings) on 4 vCPUs (AMD EPYC), summing to 3.5 min.", "r²SCAN relaxation (6 atoms, 384 k-points, 6 steps): 14 s on 4 vCPUs (AMD EPYC).", "r²SCAN relaxation (6 atoms, 972 k-points, 5 steps): 10 s on 16 vCPUs (AMD EPYC).", "r²SCAN single point with band energies (6 atoms, 432 k-points, bands at 358 k-points): 6 s on 16 vCPUs (AMD EPYC).", "r²SCAN single point with density of states (6 atoms, 256 k-points, 2,048-point k-mesh for the density of states): 13 s on 4 vCPUs (AMD EPYC).", "r²SCAN+SOC single point with density of states (6 atoms, 256 k-points, 2,048-point k-mesh for the density of states): 23 s on 16 vCPUs (AMD EPYC).", "Together these used 27 vCPU-minutes."]}}